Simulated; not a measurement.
{"defect": "a vacancy of O", "passivant": "Cl", "place": "2.4 Å into the amorphous InGaZnO₄ from interface 1, amorphous InGaZnO₄ under amorphous Al₂O₃", "stack": "amorphous Al₂O₃ on amorphous InGaZnO₄", "series": ["the passivants of one O vacancy (at O74, a vacancy of O) in a stack of amorphous Al₂O₃ on amorphous InGaZnO₄, by the passivant", "Cl at the O vacancy of amorphous InGaZnO₄ in a stack of amorphous Al₂O₃ on amorphous InGaZnO₄, by its depth at interface 1, amorphous InGaZnO₄ under amorphous Al₂O₃"], "model": "The clean cell has 270 atoms and is 11.0 × 11.0 Å in the plane. It repeats 14 Å of amorphous InGaZnO₄ and 11 Å of amorphous Al₂O₃, with no vacuum. The periodic stack has 14 Å of amorphous InGaZnO₄ and 11 Å of amorphous Al₂O₃, with two abrupt interfaces and no hydrogen. Both glasses were melted and quenched together, with walls to keep their cations from mixing, on the learned potential NEP89, and then annealed on the learned potential PET-MAD, while a restraint kept the layers from polarising along the normal. This one was chosen from 8 that r²SCAN relaxed, by their energies, gaps, built-in fields and odd coordinations. r²SCAN aged it by keeping whichever of 630 local disturbances lowered it, and relaxed its atoms and its period at a fixed area. The disorder of so small a cell leaves a built-in field of about 0.4 V/nm in the amorphous InGaZnO₄, in r²SCAN. It is one model of many possible local structures.", "method": "Plane-wave PAW DFT in our DFT code, with waves that fade out about a cutoff of 510 eV and end at 561, the one k-point (¼, ¼, ¼) and 0.01 eV of Gaussian smearing. The meta-GGA r²SCAN and the screened hybrid HSE06 each relaxed all the atoms, at a fixed lattice. The learned potential PET-MAD, which knows no charge, relaxed 52 starts of the bare defect and 46 with the passivant, and proposed their forms. Rough neutral single points, and then the relaxed states' orbitals, suggested which charges could be stable with the Fermi level between about 0.0 and 2.9 eV on HSE06's scale below. No charge past ±4 was tried, nor past ±2 in a cell that differs from the clean one only by an O atom or an added H. r²SCAN relaxed the likeliest forms, and any that were built by rule, with the charge +2, +1 or 0 when bare and +3, +2, +1 or 0 with the passivant. In each charge that the bare defect or the passivated one held, it also relaxed any new form among the lowest two that another learned potential found from those forms and 32 or more distortions. For the bare and the passivated defect that search had two rounds, whose starts and forms are counted together, repeats included. The second had more and other distortions, and handed up to twice as many forms to r²SCAN. HSE06 relaxed the lowest of them, and further starts. Each charge's lowest state was then solved again with a free spin and a search for lower electronic states. A charge counts only if it stays at the defect, and its periodic images are removed by this study's own solution of Komsa and Pasquarello's model for layered dielectrics. The single points are only of the charges that HSE06 holds. So small a cell can't show a shallow level. A layer's band edges are calculated apart, in the same functional on a k-mesh, and lined up by the potential at its inner atoms. They are the bulk material's, and lack a thin layer's confinement, though a monolayer's are those of the lone sheet. A crystal's have r²SCAN's shift from spin–orbit coupling, which nothing else has, and a glass's lie in the tails of its bands. No energy has vibrations or temperature.", "known_errors": "Against 10 measured activation energies of H₂'s reaction with dangling bonds and of the H's loss, with zero-point terms, HSE06 was 0.35 eV off on average (16% of their size). That missed our marks, but beat predicting no change between like cases. The others' mean misses were: HISS 0.36 eV (17%), r²SCAN 0.39 eV (18%). At the Si and Ge of a channel, its barriers counted from H₂ in the gas were on average 0.33 eV too low (21%), and its energies to free an H atom 0.48 eV too high (18%). Some of the measured barriers count from H₂ dissolved in the oxide, which could move that first error by 0.1 eV (6%) either way. Those are all in Si, SiGe, SiC or SiO₂, and no other material's, passivant's or step's energy was checked. r²SCAN's anharmonic X–H stretches were on average 2.6% from 12 measured ones, some of them on free surfaces. That failed our check, as it did no better between like cases than predicting no change. Against 10 measured levels of dangling bonds at Si and SiC under SiO₂, HSE06 was 0.58 eV off on average (28% of the gap). That failed our check, as it did no better between like cases than predicting no change. On Si its +1/0 levels were on average 0.31 eV too low (28%), and its 0/−1 levels 0.13 eV too high (12%). On SiC those of a C adatom over a second-layer C, which may not be the measured centre, were 2.01 eV too high (62%). Against 46 measured levels of main-group defects in bulk crystals, placed in the middle of such stacks' channels, HSE06 gave a value for 43, and was 0.13 eV off on average (7% of the gap). That missed our marks, but beat predicting no change between like cases. Against 24 measured levels of transition metals placed likewise, HSE06 was 0.18 eV off on average (13% of the gap). That passed our check. Against 9 measured levels in insulators, which are less surely assigned, HSE06 gave a value for 7, and was 0.54 eV off on average (8% of the insulator's calculated gap), mostly too low. That missed our marks, but beat predicting no change between like cases. Against 36 measured valence offsets at insulators, HSE06 was 0.73 eV off on average (36% of their size), mostly too low. That missed our marks, but beat predicting no change between like cases. HSE06's isotropic hyperfine couplings were a median of 22% from 9 measured ones. That missed our marks, but beat predicting no change between like cases. This stack's HSE06 barrier for holes from amorphous InGaZnO₄ into amorphous Al₂O₃, as a mean over its interfaces, is 1.21 eV (127%) under one laboratory's measurement, and has the opposite sign, so which side's band edge is the higher is probably wrong here. A 4×4 k-mesh moved r²SCAN's formation energies of seven defects by up to 0.03 eV (about 1%) in a stack on Si that is 12 Å wide, and a Si vacancy's by 0.18 eV (about 5%) in one of 11 Å. The search for forms had one round unless the method says two, and it can miss a lower one, above all in a glass. After one round, a harder search put some charge over 0.1 eV lower in r²SCAN in 18 of 70 random defects, by 0.55 eV on average (19% of those formation energies) and up to 1.3. After two, a third round did so in 8 of 50 others, by 0.47 eV on average (23% of those formation energies) and up to 1.0. A state with fewer than two unpaired electrons had our DFT code's light search for lower electronic states, and its standard one lowered none of 180 such states. In 139 defects, VASP's r²SCAN levels on the same structures differed by 0.02 eV on average (0.8% of the first layer's HSE06 gap). In 73 cases drawn at random, a wider search from another seed found a passivated form over 0.1 eV lower in r²SCAN for 21, by up to 3.44 eV (74% of its binding energy). In 69 cases, VASP's r²SCAN binding energy on the same structures differed by 0.03 eV on average (0.5%).", "notes": ["In HSE06 the valence band of amorphous Al₂O₃ reaches into the gap of amorphous InGaZnO₄, to 0.41 eV, so a level or a Fermi level under that lies in that band.", "Bare: In r²SCAN charge +2 lies 0.78 eV lower, by its relaxation alone, once the defect has moved to a site nearby, which isn't counted here.", "Bare: No vacancy was annealed. An ionic glass can close up around an ionised one, so charge +2 may reach lower forms, which would raise its levels. In two bulk cells of amorphous IGZO, anneals gained 0.5 to 0.9 eV, though much of that may have been the glass's own ageing.", "Bare: A level within about 1 eV of an edge of amorphous InGaZnO₄ may be that of a carrier which the glass traps by itself, beside the defect.", "Bare: At a level outside the gap of amorphous InGaZnO₄, one of the two charges would in time give its carrier to those bands. It stays at the defect here, since this thin cell's gap is wider or its own atoms hold it.", "With the passivant: Other charges were tried only in r²SCAN, which gave none that HSE06 took up. This cell can't show a shallow level."], "conventions": "Edges, levels and orbitals count from each functional's own valence edge of amorphous InGaZnO₄, where that layer comes nearest to the bare defect. A built-in field makes that edge vary with depth, which moves any energy that changes the charge. A binding energy is what it takes to remove the passivant, and a reaction energy is negative where passivation gives energy off. An energy at an edge or at mid-gap has the Fermi level there in amorphous InGaZnO₄, and each defect in its lowest held charge. Atoms keep their numbers in the clean stack, added ones follow those, and z runs across the layers. Each near atom is at its periodic image nearest the defect, so a bond may cross the cell's edge. An IAO charge is an atom's charge in our DFT code's intrinsic atomic orbitals.", "band_edges_eV": {"HSE06": {"amorphous InGaZnO₄": {"valence": 0.0, "conduction": 2.62}, "amorphous Al₂O₃": {"valence": 0.41, "conduction": 5.85}}, "HISS": {"amorphous InGaZnO₄": {"valence": 0.0, "conduction": 3.55}, "amorphous Al₂O₃": {"valence": 0.35, "conduction": 6.85}}, "TASK": {"amorphous InGaZnO₄": {"valence": 0.0, "conduction": 2.47}, "amorphous Al₂O₃": {"valence": 0.32, "conduction": 6.43}}, "r²SCAN": {"amorphous InGaZnO₄": {"valence": 0.0, "conduction": 1.51}, "amorphous Al₂O₃": {"valence": 0.38, "conduction": 4.76}}}, "binding_energy_eV": {"against a free Cl atom": {"with both in charge +1": {"HSE06": 3.89, "HISS": 4.15, "r²SCAN": 4.08}, "at the valence edge": {"r²SCAN": 2.05}, "at mid-gap": {"HSE06": 2.24, "HISS": 2.35, "r²SCAN": 2.81}, "at the conduction edge": {"HSE06": 3.55, "HISS": 3.53, "r²SCAN": 3.56}}}, "reaction_energy_at_mid-gap_eV": {"exchanging atoms with Cl₂ molecules": {"r²SCAN": -1.51}}, "effect on the gap of amorphous InGaZnO₄": {"bare, it has the charge +2 across the gap, as a fixed charge or an ionised donor; with the passivant, it has the charge +1 across the gap, as a fixed charge or an ionised donor": ["HSE06", "r²SCAN"], "bare, it has a deep level in the gap; with the passivant, it has the charge +1 across the gap, as a fixed charge or an ionised donor": ["HISS"]}, "lowest_held_charges_as_the_Fermi_level_rises_through_that_gap": {"bare": {"HSE06": ["+2"], "HISS": ["+2", "0"], "TASK": ["+2", "0"], "r²SCAN": ["+2"]}, "passivated": {"HSE06": ["+1"], "HISS": ["+1"], "r²SCAN": ["+1"]}}, "charge_transition_levels_eV": {"bare": {"+2/+1, which are never the lowest together in HSE06": {"HSE06": 2.96, "HISS": 3.58, "TASK": 2.25, "r²SCAN": 2.03}, "+2/0": {"HSE06": 2.66, "HISS": 3.25, "TASK": 1.87, "r²SCAN": 1.74}, "+1/0, which are never the lowest together in HSE06": {"HSE06": 2.35, "HISS": 2.93, "TASK": 1.5, "r²SCAN": 1.46}}, "passivated": "No deep level was found."}, "agreement_of_the_functionals": {"spread_of_the_binding_energy_at_mid-gap": "0.57 eV, or 25% of HSE06's binding energy", "all_give_the_reaction_with_the_elements_one_sign": true, "all_give_one_effect_on_the_gap": false}, "bare_at_mid-gap_in_HSE06": [{"charge": "+2", "net_spin_moment_mu_B": 0, "atoms": [{"atom": "Ga12", "bonds_angstrom": {"O83": 1.812, "O268": 1.816, "O119": 1.862, "O259": 1.9}, "bond_angles_degrees": [83.3, 85.1, 99.1, 106.9, 119.8, 153.9], "iao_charge": 1.16, "iao_charge_in_the_clean_stack": 1.11}, {"atom": "Zn44", "bonds_angstrom": {"O193": 1.884, "O138": 1.927, "O264": 2.1, "O104": 2.152}, "bond_angles_degrees": [85.6, 90.7, 91.3, 94.1, 158.1, 175.4], "iao_charge": 1.51, "iao_charge_in_the_clean_stack": 1.52}, {"atom": "Ga3", "bonds_angstrom": {"O268": 1.807, "O266": 1.896, "O132": 1.92, "O138": 1.984, "O103": 2.019}, "iao_charge": 1.0, "iao_charge_in_the_clean_stack": 0.99}, {"atom": "In24", "bonds_angstrom": {"O195": 2.006, "O263": 2.025, "O91": 2.043, "O248": 2.197}, "bond_angles_degrees": [91.1, 98.8, 99.0, 107.1, 121.1, 127.9], "iao_charge": 1.18, "iao_charge_in_the_clean_stack": 1.16}, {"atom": "O132", "bonds_angstrom": {"Ga3": 1.92, "Ga10": 1.926, "In38": 2.232, "Zn41": 2.244}, "bond_angles_degrees": [90.3, 90.5, 100.9, 101.3, 142.0, 142.6], "iao_charge": -0.86, "iao_charge_in_the_clean_stack": -0.89}, {"atom": "In25", "bonds_angstrom": {"O225": 2.128, "O106": 2.131, "O122": 2.192, "O229": 2.193, "O204": 2.381}, "iao_charge": 1.33, "iao_charge_in_the_clean_stack": 1.31}, {"atom": "O117", "bonds_angstrom": {"Ga8": 1.856, "In39": 2.171, "In31": 2.298}, "bond_angles_degrees": [88.6, 106.1, 134.3], "iao_charge": -0.84, "iao_charge_in_the_clean_stack": -0.82}, {"atom": "In39", "bonds_angstrom": {"O218": 2.078, "O102": 2.085, "O70": 2.147, "O117": 2.171, "O261": 2.177}, "iao_charge": 1.24, "iao_charge_in_the_clean_stack": 1.25}], "distances_across_the_defect_angstrom": {"Zn44–Ga3": 3.31, "Ga12–Ga3": 3.33, "Ga12–Zn44": 4.04}, "new_bonds_angstrom": {"Ga3–O132": 1.92, "Ga6–O258": 2.26, "In25–O204": 2.38, "In39–O117": 2.17, "Zn43–O85": 2.3, "Zn44–O104": 2.15}, "broken_bonds_angstrom": {"In24–O132": 3.27, "In25–O117": 2.83, "In39–O72": 3.04, "Zn60–O263": 2.78, "O82–Al171": 2.48}, "largest_move_of_a_host_atom_angstrom": {"within 5 Å": 1.03, "beyond": 0.66}, "included_correction_for_periodic_images_eV": 0.23}], "passivated_in_HSE06": [{"charge": "+1", "net_spin_moment_mu_B": 0, "atoms": [{"atom": "Cl271", "bonds_angstrom": {"Ga12": 2.279, "Zn44": 2.379}, "bond_angles_degrees": [101.9], "iao_charge": -0.25}], "new_bonds_angstrom": {"Ga12–Cl271": 2.28, "Zn44–Cl271": 2.38}, "largest_move_of_a_host_atom_angstrom": {"within 5 Å": 0.37, "beyond": 0.19}, "included_correction_for_periodic_images_eV": 0.05, "near_atoms_angstrom": {"Cl271": [0.0, 0.0, 0.0], "Ga12": [-1.03, -0.69, 1.91], "Zn44": [2.17, 0.56, 0.79], "Ga10": [0.71, 0.49, -2.58], "O81": [-1.22, 0.06, -2.45], "Ga3": [1.16, -2.51, 0.42], "Zn53": [-1.52, 1.81, -1.61], "O253": [-1.07, 2.71, 0.02], "O268": [0.11, -2.26, 1.85], "O138": [2.63, -1.33, 0.42], "O83": [-1.67, 1.0, 2.37], "Zn41": [-0.91, -2.2, -2.14], "O104": [2.53, 0.59, -1.89], "O132": [1.0, -1.42, -2.71], "O193": [2.16, 2.43, 0.61], "O103": [0.11, -3.3, -0.92], "O129": [0.16, 2.41, -2.6]}}], "charges_tried_and_not_held_with_the_passivant": {"r²SCAN": {"+3": "a hole lay in the stack's own filled states, wholly or in part", "+2": "the charge or a change of bonds went elsewhere in the stack", "0": "an electron lay in the stack's own empty states, wholly or in part"}}, "run_times": ["r²SCAN relaxation in our DFT code, 24 runs (269 to 270 atoms): 71 to 894 s each on 16 vCPUs (AMD EPYC, Intel Xeon).", "search of the defect's forms with the learned potential PET-MAD, 4 runs (269 to 270 atoms): 158 to 531 s each on 16 vCPUs (AMD EPYC, Intel Xeon).", "r²SCAN single point with a search for lower states in our DFT code, 5 runs (269 to 270 atoms): 135 to 426 s each on 16 vCPUs (AMD EPYC, Intel Xeon).", "r²SCAN rough single points on the proposed forms in our DFT code, 8 runs (269 to 270 atoms): 36 to 165 s each on 16 vCPUs (AMD EPYC, Intel Xeon).", "relaxations with a learned potential, and not DFT, 8 runs (269 to 270 atoms): 8 to 18 s each on one shared H100.", "HSE06 relaxation in our DFT code, 4 runs (269 to 270 atoms): 15 to 21 s each on one H200.", "HSE06 single point with a search for lower states in our DFT code, 3 runs (269 to 270 atoms): 34 to 46 s each on one H200.", "HSE06 relaxation in our DFT code, 3 runs (269 atoms): 17 to 29 s each on one H100.", "HSE06 single point with a search for lower states in our DFT code, 2 runs (269 atoms): 37 to 38 s each on one H100.", "HISS single point with a search for lower states in our DFT code, 3 runs (269 to 270 atoms): 50 to 67 s each on one H200.", "HISS single point with a search for lower states in our DFT code, 2 runs (269 to 270 atoms): 60 to 63 s each on one H100.", "TASK single point with a search for lower states in our DFT code, 4 runs (269 to 270 atoms): 129 to 366 s each on 16 vCPUs (AMD EPYC)."]}